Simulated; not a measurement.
{"formula": "Pd8AgSi2", "space_group": "Immm", "property": "relaxed structure and formation energy", "method": {"name": "r²SCAN", "program": "dft", "known_error": "On alloys and other crystals with few anions or none in our tests, it missed measured formation enthalpies by 0.05 eV per atom and volumes by 1.5% on average. Its competing phases and elements may have used any of our builds. Put on one zero, their energies agreed within 0.13 meV per atom in nine of ten, but about one magnetic run in fifty ended in another state."}, "notes": ["A learned potential took the relaxation's first steps, and DFT finished it. No distortion of lower symmetry was looked for, except any that an order of spins or orbitals brings, so the crystal may be unstable against one.", "The hull is built from a list of measured and predicted phases of these elements, in the same method. Most of those were relaxed by a learned potential and then loosely by DFT, which in a few left the potential's cell as it was.", "In our tests the cohesive energies of 22 transition metals missed by 0.4 eV per atom on average, and a compound carries its elements' errors in proportion.", "The states at the Fermi level are averaged over about 0.1 eV.", "A label such as Pd1 counts that element's sites, in the structure's order.", "The formation energy is relative to fcc Pd (ferromagnetic in r²SCAN, unlike the real metal; the moments lower that metal by about 10 meV per Pd atom), fcc Ag and diamond Si.", "Our list of phases has no other structure of this formula, so none was compared."], "structure": {"cell": {"a": 3.897, "b": 6.945, "c": 12.053}, "sites": [["Pd", "4g", 0, 0.3091, 0], ["Pd", "4i", 0, 0, 0.1523], ["Pd", "8l", 0, 0.2145, 0.3362], ["Ag", "2b", 0, 0.5, 0.5], ["Si", "4j", 0.5, 0, 0.3107]], "relaxed_in": "r²SCAN", "before_relaxation": {"source": "a guess, made by putting other elements into a known structure and scaling its cell", "space_group": "Immm", "cell": {"a": 4.075, "b": 7.039, "c": 11.66}, "sites": [["Pd", "4g", 0, 0.3064, 0], ["Pd", "4i", 0, 0, 0.1423], ["Pd", "8l", 0, 0.223, 0.3387], ["Ag", "2b", 0, 0.5, 0.5], ["Si", "4j", 0.5, 0, 0.3096]]}}, "values": {"formation_energy_eV_per_atom": -0.381, "energy_above_hull_meV_per_atom": 78, "cohesive_energy_eV_per_atom": 4.47, "band_gap_eV": 0.0, "states_at_fermi_level_per_eV_per_atom": 0.36, "unenhanced_sommerfeld_coefficient_mJ_per_K2_per_mol_of_atoms": 0.84, "density_g_per_cm3": 10.34, "volume_Å3_per_atom": 14.83, "magnetic_order": "none", "dimensions_of_bonding": 3, "is_polar": false, "nearest_neighbours_Å": {"Pd–Si": 2.47, "Pd–Pd": 2.65, "Pd–Ag": 2.68}, "neighbours": {"Pd1": "2 Si at 2.64 Å, 7 Pd (1 at 2.65, 4 at 2.78 and 2 at 2.83 Å) and 2 Ag at 2.90 Å", "Pd2": "8 Pd (2 at 2.67, 4 at 2.78 and 2 at 2.83 Å), 2 Ag at 2.68 Å and 2 Si at 2.73 Å [cuboctahedron]", "Pd3": "3 Si (2 at 2.47 and 1 at 2.66 Å), 8 Pd at 2.67 to 2.98 Å and 1 Ag at 2.80 Å", "Ag": "12 Pd (4 at 2.68, 4 at 2.80 and 4 at 2.90 Å) [cuboctahedron]", "Si": "10 Pd at 2.47 to 2.73 Å"}, "shortest_distances_of_other_pairs_Å": {"Ag–Si": 3.74, "Ag–Ag": 3.9, "Si–Si": 3.9}, "lowest_mixture_of_other_formulas": [{"formula": "Pd3Si", "space_group": "Pnma", "share_of_atoms": 0.485, "formation_energy_eV_per_atom": -0.608, "structure_is_from": "the Materials Project"}, {"formula": "Pd9Si2", "space_group": "Pnma", "share_of_atoms": 0.333, "formation_energy_eV_per_atom": -0.451, "structure_is_from": "the Materials Project"}, {"formula": "PdAg", "space_group": "R-3m", "share_of_atoms": 0.182, "formation_energy_eV_per_atom": -0.076, "structure_is_from": "the Materials Project"}], "energy_above_that_mixture_meV_per_atom": 78}, "notes_on_the_results": {"notes": ["No lower state came from starting with parallel spins."]}, "run_times": {"relaxation_and_ground_state": ["The learned potential PET-MAD, first guess at the structure, which DFT may not use (11 atoms): 9 s on 4 vCPUs (Intel Xeon).", "r²SCAN single point, 5 runs (11 atoms): from 20 s (225 k-points, light settings) to 50 s (540 k-points) on 4 vCPUs (Intel Xeon), summing to 2.5 min.", "r²SCAN relaxation (11 atoms, 240 k-points, 5 steps): 9 s on 16 vCPUs (AMD EPYC).", "r²SCAN single point with band energies (11 atoms, 300 k-points, bands at 233 k-points): 14 s on 16 vCPUs (Intel Xeon).", "Together these used 17 vCPU-minutes."]}}